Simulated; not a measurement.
{"series": "Lone atoms going under CsCl-type RuSi(110)", "what_changes": "the guest", "about": "These values are gathered from the members' own records, and the series may have further members that aren't given here. A pair of members is compared in the methods that have both. The methods disagree on it if two put it in opposite orders, each by more than any stated margin, and it's otherwise too close to tell if one is within that margin. Signs are counted likewise. A percentage is null where the mean size is within the margin. Agreement between methods doesn't show that they're right.", "quantities": [{"quantity": "the shallow state's energy over that on the face, in eV", "methods_and_checks": ["Plane-wave PAW DFT in VASP 6.6.1, with its usual datasets at 450 eV. rev-vdW-DF2 made the structures, from the proposals of the learned potential PET-MAD. RPBE, BEEF-vdW and r²SCAN+rVV10 are single points on those, with all lengths scaled to each one's own lattice. The face is an ideal one, in a small cell with no other defect, and energies are electronic unless they say otherwise. The shallow zone is the first 2 to 3 Å under the face, and the deep one the next as many. The values are for one atom going under, while any others stay on the face. Our check against measurements, mostly quoted ones, had only lone atoms in pure metals, with no halogen and only two on a lattice site. It added the interstitials' zero-point energies. For the deepest H's energy against the enthalpy of solution in the bulk, in 14 cases (H), rev-vdW-DF2 was off by a mean 0.11 eV (24% of their mean size), and by 21% in the changes between them, which met our mark. The first figure is 42% in RPBE, 52% in BEEF-vdW and 23% in r²SCAN+rVV10. For the face's state against the deepest, beside the enthalpy of segregation, in 15 cases (C, S, Si and H), rev-vdW-DF2 was off by a mean 0.29 eV (23% of their mean size), and by 56% in the changes between them, which missed our mark. The first figure is 25% in RPBE, 25% in BEEF-vdW and 30% in r²SCAN+rVV10. Those on a lattice site were off by 0.70 eV (50%) and 0.75 eV (79%), against measurements that we had marked beforehand as weak. For the barriers against measured ones, most of which are of diffusion in the bulk and were set beside the inner hop's, in 15 cases (C, H, N and O), rev-vdW-DF2 was off by a mean 0.24 eV (18% of their mean size), and by 34% in the changes between them, which missed our mark. The first figure is 17% in RPBE, 19% in BEEF-vdW and 19% in r²SCAN+rVV10."], "members": [{"member": "H", "rev-vdW-DF2": 1.1, "RPBE": 1.11, "BEEF-vdW": 1.15, "r²SCAN+rVV10": 1.19}, {"member": "B", "note": "The shallow state has one of the film's atoms 1.3 Å off its site, so its energy includes that rearrangement.", "rev-vdW-DF2": 0.16, "RPBE": 0.19, "BEEF-vdW": 0.19, "r²SCAN+rVV10": 0.19}, {"member": "C", "rev-vdW-DF2": 0.84, "RPBE": 0.93, "BEEF-vdW": 0.91, "r²SCAN+rVV10": 1.08}, {"member": "O", "rev-vdW-DF2": 3.18, "RPBE": 3.33, "BEEF-vdW": 3.32, "r²SCAN+rVV10": 3.55}, {"member": "F", "note": "The shallow and deep states lie at nearly one depth, on either side of the zones' boundary. The shallow state has one of the film's atoms 1.3 Å off its site, so its energy includes that rearrangement. The shallow state isn't the lowest that was found. A structure with one of the film's atoms moved by over 1.5 Å lies 0.16 eV lower, in rev-vdW-DF2 on the structures' mesh, and such structures weren't sought for themselves. The top before the shallow state is mainly a motion of other atoms than the one that goes in, so its prefactors are rough. The top before the deep state is mainly a motion of other atoms than the one that goes in, so its prefactors are rough.", "rev-vdW-DF2": 5.09, "RPBE": 5.33, "BEEF-vdW": 5.27, "r²SCAN+rVV10": 5.47}], "agreement": {"margin": 0.05, "all methods": {"on_each_member's_sign": {"agree": 5, "disagree": 0}, "on_each_pair's_order": {"agree": 10, "disagree": 0}}, "RPBE against rev-vdW-DF2": {"on_each_member's_sign": {"agree": 5, "disagree": 0}, "on_each_pair's_order": {"agree": 10, "disagree": 0}, "mean_difference": 0.104, "mean_absolute_difference_as_percent_of_the_mean_size": 5.0, "mean_absolute_difference_in_changes_between_members_as_percent_of_their_mean_size": 4.8}, "BEEF-vdW against rev-vdW-DF2": {"on_each_member's_sign": {"agree": 5, "disagree": 0}, "on_each_pair's_order": {"agree": 10, "disagree": 0}, "mean_difference": 0.094, "mean_absolute_difference_as_percent_of_the_mean_size": 4.5, "mean_absolute_difference_in_changes_between_members_as_percent_of_their_mean_size": 3.2}, "r²SCAN+rVV10 against rev-vdW-DF2": {"on_each_member's_sign": {"agree": 5, "disagree": 0}, "on_each_pair's_order": {"agree": 10, "disagree": 0}, "mean_difference": 0.222, "mean_absolute_difference_as_percent_of_the_mean_size": 10.7, "mean_absolute_difference_in_changes_between_members_as_percent_of_their_mean_size": 8.0}}}, {"quantity": "the deep state's energy over that on the face, in eV", "methods_and_checks": ["Plane-wave PAW DFT in VASP 6.6.1, with its usual datasets at 450 eV. rev-vdW-DF2 made the structures, from the proposals of the learned potential PET-MAD. RPBE, BEEF-vdW and r²SCAN+rVV10 are single points on those, with all lengths scaled to each one's own lattice. The face is an ideal one, in a small cell with no other defect, and energies are electronic unless they say otherwise. The shallow zone is the first 2 to 3 Å under the face, and the deep one the next as many. The values are for one atom going under, while any others stay on the face. Our check against measurements, mostly quoted ones, had only lone atoms in pure metals, with no halogen and only two on a lattice site. It added the interstitials' zero-point energies. For the deepest H's energy against the enthalpy of solution in the bulk, in 14 cases (H), rev-vdW-DF2 was off by a mean 0.11 eV (24% of their mean size), and by 21% in the changes between them, which met our mark. The first figure is 42% in RPBE, 52% in BEEF-vdW and 23% in r²SCAN+rVV10. For the face's state against the deepest, beside the enthalpy of segregation, in 15 cases (C, S, Si and H), rev-vdW-DF2 was off by a mean 0.29 eV (23% of their mean size), and by 56% in the changes between them, which missed our mark. The first figure is 25% in RPBE, 25% in BEEF-vdW and 30% in r²SCAN+rVV10. Those on a lattice site were off by 0.70 eV (50%) and 0.75 eV (79%), against measurements that we had marked beforehand as weak. For the barriers against measured ones, most of which are of diffusion in the bulk and were set beside the inner hop's, in 15 cases (C, H, N and O), rev-vdW-DF2 was off by a mean 0.24 eV (18% of their mean size), and by 34% in the changes between them, which missed our mark. The first figure is 17% in RPBE, 19% in BEEF-vdW and 19% in r²SCAN+rVV10."], "members": [{"member": "H", "rev-vdW-DF2": 1.64, "RPBE": 1.62, "BEEF-vdW": 1.67, "r²SCAN+rVV10": 1.82}, {"member": "B", "note": "The shallow state has one of the film's atoms 1.3 Å off its site, so its energy includes that rearrangement.", "rev-vdW-DF2": 0.7, "RPBE": 0.74, "BEEF-vdW": 0.72, "r²SCAN+rVV10": 1.01}, {"member": "C", "rev-vdW-DF2": 0.99, "RPBE": 1.05, "BEEF-vdW": 1.05, "r²SCAN+rVV10": 1.24}, {"member": "O", "rev-vdW-DF2": 3.53, "RPBE": 3.69, "BEEF-vdW": 3.71, "r²SCAN+rVV10": 3.99}, {"member": "F", "note": "The shallow and deep states lie at nearly one depth, on either side of the zones' boundary. The shallow state has one of the film's atoms 1.3 Å off its site, so its energy includes that rearrangement. The shallow state isn't the lowest that was found. A structure with one of the film's atoms moved by over 1.5 Å lies 0.16 eV lower, in rev-vdW-DF2 on the structures' mesh, and such structures weren't sought for themselves. The top before the shallow state is mainly a motion of other atoms than the one that goes in, so its prefactors are rough. The top before the deep state is mainly a motion of other atoms than the one that goes in, so its prefactors are rough.", "rev-vdW-DF2": 4.97, "RPBE": 5.27, "BEEF-vdW": 5.14, "r²SCAN+rVV10": 5.39}, {"member": "S", "note": "The deep state isn't the lowest that was found. A structure with one of the film's atoms moved by over 1.5 Å lies 0.35 eV lower, in rev-vdW-DF2 on the structures' mesh, and such structures weren't sought for themselves. The top before the deep state isn't on PET-MAD's lowest route, which gave none in DFT, so it may be too high. The search hadn't ended after 147 DFT calculations.", "rev-vdW-DF2": 5.84, "RPBE": 5.99, "BEEF-vdW": 6.08, "r²SCAN+rVV10": 6.61}], "agreement": {"margin": 0.05, "all methods": {"on_each_member's_sign": {"agree": 6, "disagree": 0}, "on_each_pair's_order": {"agree": 15, "disagree": 0}}, "RPBE against rev-vdW-DF2": {"on_each_member's_sign": {"agree": 6, "disagree": 0}, "on_each_pair's_order": {"agree": 15, "disagree": 0}, "mean_difference": 0.115, "mean_absolute_difference_as_percent_of_the_mean_size": 4.1, "mean_absolute_difference_in_changes_between_members_as_percent_of_their_mean_size": 5.2}, "BEEF-vdW against rev-vdW-DF2": {"on_each_member's_sign": {"agree": 6, "disagree": 0}, "on_each_pair's_order": {"agree": 15, "disagree": 0}, "mean_difference": 0.117, "mean_absolute_difference_as_percent_of_the_mean_size": 4.0, "mean_absolute_difference_in_changes_between_members_as_percent_of_their_mean_size": 4.2}, "r²SCAN+rVV10 against rev-vdW-DF2": {"on_each_member's_sign": {"agree": 6, "disagree": 0}, "on_each_pair's_order": {"agree": 15, "disagree": 0}, "mean_difference": 0.398, "mean_absolute_difference_as_percent_of_the_mean_size": 13.5, "mean_absolute_difference_in_changes_between_members_as_percent_of_their_mean_size": 9.3}}}, {"quantity": "the barrier from the face to the shallow state, in eV", "methods_and_checks": ["Plane-wave PAW DFT in VASP 6.6.1, with its usual datasets at 450 eV. rev-vdW-DF2 made the structures, from the proposals of the learned potential PET-MAD. RPBE, BEEF-vdW and r²SCAN+rVV10 are single points on those, with all lengths scaled to each one's own lattice. The face is an ideal one, in a small cell with no other defect, and energies are electronic unless they say otherwise. The shallow zone is the first 2 to 3 Å under the face, and the deep one the next as many. The values are for one atom going under, while any others stay on the face. Our check against measurements, mostly quoted ones, had only lone atoms in pure metals, with no halogen and only two on a lattice site. It added the interstitials' zero-point energies. For the deepest H's energy against the enthalpy of solution in the bulk, in 14 cases (H), rev-vdW-DF2 was off by a mean 0.11 eV (24% of their mean size), and by 21% in the changes between them, which met our mark. The first figure is 42% in RPBE, 52% in BEEF-vdW and 23% in r²SCAN+rVV10. For the face's state against the deepest, beside the enthalpy of segregation, in 15 cases (C, S, Si and H), rev-vdW-DF2 was off by a mean 0.29 eV (23% of their mean size), and by 56% in the changes between them, which missed our mark. The first figure is 25% in RPBE, 25% in BEEF-vdW and 30% in r²SCAN+rVV10. Those on a lattice site were off by 0.70 eV (50%) and 0.75 eV (79%), against measurements that we had marked beforehand as weak. For the barriers against measured ones, most of which are of diffusion in the bulk and were set beside the inner hop's, in 15 cases (C, H, N and O), rev-vdW-DF2 was off by a mean 0.24 eV (18% of their mean size), and by 34% in the changes between them, which missed our mark. The first figure is 17% in RPBE, 19% in BEEF-vdW and 19% in r²SCAN+rVV10."], "members": [{"member": "H", "rev-vdW-DF2": 1.17, "RPBE": 1.15, "BEEF-vdW": 1.18, "r²SCAN+rVV10": 1.22}, {"member": "B", "note": "The shallow state has one of the film's atoms 1.3 Å off its site, so its energy includes that rearrangement.", "rev-vdW-DF2": 0.18, "RPBE": 0.21, "BEEF-vdW": 0.21, "r²SCAN+rVV10": 0.2}, {"member": "C", "rev-vdW-DF2": 1.03, "RPBE": 1.12, "BEEF-vdW": 1.12, "r²SCAN+rVV10": 1.3}, {"member": "O", "rev-vdW-DF2": 3.28, "RPBE": 3.43, "BEEF-vdW": 3.43, "r²SCAN+rVV10": 3.7}, {"member": "F", "note": "The shallow and deep states lie at nearly one depth, on either side of the zones' boundary. The shallow state has one of the film's atoms 1.3 Å off its site, so its energy includes that rearrangement. The shallow state isn't the lowest that was found. A structure with one of the film's atoms moved by over 1.5 Å lies 0.16 eV lower, in rev-vdW-DF2 on the structures' mesh, and such structures weren't sought for themselves. The top before the shallow state is mainly a motion of other atoms than the one that goes in, so its prefactors are rough. The top before the deep state is mainly a motion of other atoms than the one that goes in, so its prefactors are rough.", "rev-vdW-DF2": 5.14, "RPBE": 5.37, "BEEF-vdW": 5.31, "r²SCAN+rVV10": 5.51}], "agreement": {"margin": 0.05, "all methods": {"on_each_member's_sign": {"agree": 5, "disagree": 0}, "on_each_pair's_order": {"agree": 9, "disagree": 1}}, "RPBE against rev-vdW-DF2": {"on_each_member's_sign": {"agree": 5, "disagree": 0}, "on_each_pair's_order": {"agree": 9, "disagree": 0, "too_close_to_tell": 1}, "mean_difference": 0.096, "mean_absolute_difference_as_percent_of_the_mean_size": 4.8, "mean_absolute_difference_in_changes_between_members_as_percent_of_their_mean_size": 5.1}, "BEEF-vdW against rev-vdW-DF2": {"on_each_member's_sign": {"agree": 5, "disagree": 0}, "on_each_pair's_order": {"agree": 10, "disagree": 0}, "mean_difference": 0.09, "mean_absolute_difference_as_percent_of_the_mean_size": 4.2, "mean_absolute_difference_in_changes_between_members_as_percent_of_their_mean_size": 3.6}, "r²SCAN+rVV10 against rev-vdW-DF2": {"on_each_member's_sign": {"agree": 5, "disagree": 0}, "on_each_pair's_order": {"agree": 9, "disagree": 1}, "mean_difference": 0.226, "mean_absolute_difference_as_percent_of_the_mean_size": 10.5, "mean_absolute_difference_in_changes_between_members_as_percent_of_their_mean_size": 9.2}}}, {"quantity": "the barrier from the shallow state to the deep state, in eV", "methods_and_checks": ["Plane-wave PAW DFT in VASP 6.6.1, with its usual datasets at 450 eV. rev-vdW-DF2 made the structures, from the proposals of the learned potential PET-MAD. RPBE, BEEF-vdW and r²SCAN+rVV10 are single points on those, with all lengths scaled to each one's own lattice. The face is an ideal one, in a small cell with no other defect, and energies are electronic unless they say otherwise. The shallow zone is the first 2 to 3 Å under the face, and the deep one the next as many. The values are for one atom going under, while any others stay on the face. Our check against measurements, mostly quoted ones, had only lone atoms in pure metals, with no halogen and only two on a lattice site. It added the interstitials' zero-point energies. For the deepest H's energy against the enthalpy of solution in the bulk, in 14 cases (H), rev-vdW-DF2 was off by a mean 0.11 eV (24% of their mean size), and by 21% in the changes between them, which met our mark. The first figure is 42% in RPBE, 52% in BEEF-vdW and 23% in r²SCAN+rVV10. For the face's state against the deepest, beside the enthalpy of segregation, in 15 cases (C, S, Si and H), rev-vdW-DF2 was off by a mean 0.29 eV (23% of their mean size), and by 56% in the changes between them, which missed our mark. The first figure is 25% in RPBE, 25% in BEEF-vdW and 30% in r²SCAN+rVV10. Those on a lattice site were off by 0.70 eV (50%) and 0.75 eV (79%), against measurements that we had marked beforehand as weak. For the barriers against measured ones, most of which are of diffusion in the bulk and were set beside the inner hop's, in 15 cases (C, H, N and O), rev-vdW-DF2 was off by a mean 0.24 eV (18% of their mean size), and by 34% in the changes between them, which missed our mark. The first figure is 17% in RPBE, 19% in BEEF-vdW and 19% in r²SCAN+rVV10."], "members": [{"member": "H", "rev-vdW-DF2": 0.72, "RPBE": 0.68, "BEEF-vdW": 0.69, "r²SCAN+rVV10": 0.79}, {"member": "B", "note": "The shallow state has one of the film's atoms 1.3 Å off its site, so its energy includes that rearrangement.", "rev-vdW-DF2": 2.76, "RPBE": 2.77, "BEEF-vdW": 2.77, "r²SCAN+rVV10": 3.25}, {"member": "O", "rev-vdW-DF2": 0.84, "RPBE": 0.77, "BEEF-vdW": 0.76, "r²SCAN+rVV10": 0.88}, {"member": "F", "note": "The shallow and deep states lie at nearly one depth, on either side of the zones' boundary. The shallow state has one of the film's atoms 1.3 Å off its site, so its energy includes that rearrangement. The shallow state isn't the lowest that was found. A structure with one of the film's atoms moved by over 1.5 Å lies 0.16 eV lower, in rev-vdW-DF2 on the structures' mesh, and such structures weren't sought for themselves. The top before the shallow state is mainly a motion of other atoms than the one that goes in, so its prefactors are rough. The top before the deep state is mainly a motion of other atoms than the one that goes in, so its prefactors are rough.", "rev-vdW-DF2": 0.04, "RPBE": 0.05, "BEEF-vdW": 0.02, "r²SCAN+rVV10": 0.05}], "agreement": {"margin": 0.05, "all methods": {"on_each_member's_sign": {"agree": 3, "disagree": 0, "too_close_to_tell": 1}, "on_each_pair's_order": {"agree": 6, "disagree": 0}}, "RPBE against rev-vdW-DF2": {"on_each_member's_sign": {"agree": 3, "disagree": 0, "too_close_to_tell": 1}, "on_each_pair's_order": {"agree": 6, "disagree": 0}, "mean_difference": -0.0225, "mean_absolute_difference_as_percent_of_the_mean_size": 3.0, "mean_absolute_difference_in_changes_between_members_as_percent_of_their_mean_size": 3.5}, "BEEF-vdW against rev-vdW-DF2": {"on_each_member's_sign": {"agree": 3, "disagree": 0, "too_close_to_tell": 1}, "on_each_pair's_order": {"agree": 6, "disagree": 0}, "mean_difference": -0.03, "mean_absolute_difference_as_percent_of_the_mean_size": 3.2, "mean_absolute_difference_in_changes_between_members_as_percent_of_their_mean_size": 3.4}, "r²SCAN+rVV10 against rev-vdW-DF2": {"on_each_member's_sign": {"agree": 3, "disagree": 0, "too_close_to_tell": 1}, "on_each_pair's_order": {"agree": 6, "disagree": 0}, "mean_difference": 0.153, "mean_absolute_difference_as_percent_of_the_mean_size": 14.0, "mean_absolute_difference_in_changes_between_members_as_percent_of_their_mean_size": 17.8}}}]}